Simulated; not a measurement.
{"formula": "Mn5Si", "space_group": "Amm2", "property": "plasma frequency and Fermi velocity", "method": {"name": "r²SCAN", "program": "The DFT code and BoltzTraP2 26.3.1", "known_error": "In our tests on 28 metals, its plasma frequencies missed the measured ones by 13% in the median and were mostly too high, most of all in the magnets Fe and FeSn, at 1.7 and 2.6 times the measured."}, "notes": ["BoltzTraP2 interpolated the bands from 670 irreducible k-points. The sums over the Fermi surface are at 300 K, without spin–orbit coupling. The plasma frequency is Drude's, unscreened. All electrons are taken to have one mean free path λ, which isn't calculated. Correlations that make electrons heavier are left out.", "These are the figures of the magnetic order that is given, and can change much with that order.", "The remaining notes are on the crystal's structure and ground state.", "r²SCAN can give a metal moments that are too large, or that the real one lacks, and can choose the wrong order.", "r²SCAN's large moments on Mn made several metals' volumes over 5% too large in our tests."], "caution": "The crystal's structure or ground state is in some doubt; see the notes after the results.", "values": {"plasma_frequency_eV": 3.48, "rms_fermi_velocity_1e5_m_per_s": 3.52, "resistivity_times_mean_free_path_1e-16_ohm_m2": 15.2, "lowest_plasma_frequency_eV": 2.7, "highest_plasma_frequency_eV": 3.89, "resistivity_times_mean_free_path_along_best_axis_1e-16_ohm_m2": 12.5, "resistivity_times_mean_free_path_along_worst_axis_1e-16_ohm_m2": 23.5, "spin_polarisation_of_current_percent": -5}, "structure": {"cell": {"a": 3.826, "b": 3.836, "c": 10.795}, "sites": [["Mn", "2a", 0, 0, 0], ["Mn", "2a", 0, 0, 0.3249], ["Mn", "2a", 0, 0, 0.6593], ["Mn", "2b", 0.5, 0, 0.499], ["Mn", "2b", 0.5, 0, 0.8277], ["Si", "2b", 0.5, 0, 0.1721]], "relaxed_in": "r²SCAN", "starting_structure": "a calculated one from the Alexandria database"}, "ground_state": {"method": "r²SCAN", "program": "dft", "energy_above_hull_meV_per_atom": 44, "magnetic_order": "ferrimagnetic"}, "notes_on_the_results": {"notes": ["The plasma frequency is 3.89 eV along b, 3.74 along a and 2.70 along c, with a root mean square of 3.48.", "The resistivity times λ is 12.5 × 10⁻¹⁶ Ω m² along b, 13.5 along a and 23.5 along c, with a harmonic mean of 15.2.", "The mean plasma frequency is 2.40 eV for the majority spin and 2.53 eV for the minority spin, which add in squares. In these sums the two spins have 0.22 and 0.28 states per eV and atom, with root-mean-square velocities of 3.64 and 3.42 × 10⁵ m/s. With one relaxation time, the current's spin polarisation is 5%, in favour of the minority spin.", "The remaining notes are on the crystal's structure and ground state.", "The crystal's relaxation moved far from the starting structure.", "The crystal's relaxation began in space group P-62m with 6 atoms in the primitive cell, and didn't keep that symmetry.", "Against the structure on which the magnetic orders were first compared, the lowest one's relaxation strains the crystal by up to 29.9% and shifts atoms by up to 0.46 Å."]}, "run_times": {"this_property": ["r²SCAN single point with band energies, 3 runs (6 atoms, 1,078 k-points, spin-polarised): from 25 s (bands at 320 k-points) to 34 s (bands at 670 k-points) on 16 vCPUs (AMD EPYC), summing to 85 s.", "BoltzTraP2, band interpolation and Boltzmann transport, 2 runs (6 atoms, 9 bands): 6 s (266 irreducible k-points) and 7 s (670 irreducible k-points) on 4 vCPUs (AMD EPYC).", "Together these used 24 vCPU-minutes."]}}